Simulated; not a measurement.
{"title": "Diffusion of Sc through ε-TaN, by Ta vacancies", "series": ["Guests in ε-TaN, on the Ta site", "Sc in conducting nitrides, on a metal's site"], "method": "Plane-wave PAW DFT in our DFT code, in a neutral periodic cell of the ideal crystal, of fixed size, at 0 K, with no zero-point energy or spin–orbit coupling. The learned potential PET-OMat-S 1.0 proposed starting structures, and gives none of the values. r²SCAN relaxed them with quicker settings: a 2×2×2 k-mesh, a smearing of 0.2 eV, coarser grids, larger cores for a host's late metals, and plane waves that fade out around 390 eV. r²SCAN's energies are single points at those structures, on a 5×4×4 mesh (interpolated from a coarser one) with that cutoff at 510 eV and a search for lower electronic and magnetic states, and are extrapolated from a smearing of 0.1 eV to none. PBEsol, RPBE and optB86b-vdW gave single points on the coarse mesh, with spin only where r²SCAN has moments and with those structures stretched to each one's own lattice, and take r²SCAN's correction for the mesh. Tantalum has 13 valence electrons.", "search": "The potential found 28 forms and tried 85 paths between them. r²SCAN then made 19 relaxations, screened the saddles that could matter by single points, and made 8 climbing-image elastic bands, from bent starts. No saddle's vibrations were calculated. The search allows one vacancy, within 6.1 Å of the guest, and at most one host atom on a wrong site, so it leaves out clusters of vacancies. This is diffusion through the perfect lattice, while in a real film grain boundaries are often much faster.", "definitions": "The migration barrier is the highest saddle of the lowest path found on which the guest can travel without end, over the defect's lowest form. The pair has to travel as a whole, so the vacancy must also get round the guest, or leave it and come back. A binding energy is positive where the two attract. The activation energies are the highest saddle over the lone guest on its site, with and without the cost of making the vacancy, and hold at low temperature while few guests are paired. But where a vacancy costs less than the binding energy, most guests on these sites are paired in equilibrium, so the one with equilibrium vacancies counts from the pair, and equals the migration barrier. Clusters aren't allowed for. A guest that prefers another sort of site has to pay that difference too. A removed host atom goes to a reservoir at either of two limits. Each is where the host meets that pure element (body-centred cubic Ta; N₂ gas) or, if that comes first, where the other element's vacancies cost nothing. Each method has its own limits, which are named as in r²SCAN. These are outer bounds, which ignore antisites, the host's other compounds and any that the guest would form. A relaxation volume is by how much the defect would swell the crystal at a fixed shape (which the bulk modulus also assumes), and directions are on the conventional cell's three axes.", "known_errors": "Against measurements, the main method's activation energies with equilibrium vacancies, taken at a pure element's chemical potential or midway between the two and not at these records' narrower limits, were 51% off on average (2.25 eV, and at worst 101% too high, for Mo in MoSi₂) for 10 cases in TiC, ZrC, NbC, NiAl, MoSi₂, TiSi₂, CoSi₂ and TiN, and 9 were too high. That misses our mark for the values. The other functionals erred alike. The cell's size and the search's limits explain a part. The rest, which wasn't tested, is probably that real samples are off stoichiometry, and diffuse by clusters of defects or along boundaries. So diffusion in a real film may be many decades faster. The barrier wasn't checked apart from the other terms. In tests, a final mesh 1.6 times as dense moved 9 barriers by 0.01 eV on average (0.4% of their size, and 0.03 eV at most), and 21 vacancies' formation energies by 0.03 eV on average (1.4% of their size, and 0.13 eV at most). Cells of twice the size moved 14 barriers by 0.09 eV on average (3.0% of their size, and 0.39 eV at most), and 12 vacancies' formation energies by 0.07 eV on average (2.3% of their size, and 0.29 eV at most). VASP in our DFT code's place moved 7 barriers by 0.01 eV on average (0.3% of their size, and 0.02 eV at most), and 4 vacancies' formation energies by 0.01 eV on average (0.3% of their size, and 0.02 eV at most). The search can miss a lower path or form. Of 53 routes that a test searched again, twice as hard and with other potentials, 4 ended with a saddle or a resting form over 0.1 eV lower, and 2 with one that much higher, by up to 23% of the barrier. Binding energies are less sure in proportion. The denser mesh moved 7 of them by 0.03 eV on average (9% of their size, and 0.06 eV at most), and the larger cells moved 10 by 0.04 eV (10%, and 0.14 eV at most).", "host": {"name": "ε-TaN", "structure": "the hexagonal ε phase", "space_group": "P-62m (189)", "r²SCAN lattice constants, Å": [5.201, 5.201, 2.909], "r²SCAN bulk modulus, GPa": 324, "supercell": "270 sites, at least 14.55 Å from their images", "formation energy, eV per atom": {"r²SCAN": -1.35, "PBEsol": -1.34, "RPBE": -0.98, "optB86b-vdW": -1.34}, "r²SCAN mean Bader charges, e": {"Ta": 1.72, "N": -1.72}, "r²SCAN chemical potentials, in eV from the pure elements'": {"Ta-rich": {"Ta": 0.0, "N": -2.7}, "N-rich": {"Ta": -2.7, "N": 0.0}}}, "values": {"migration barrier, eV": {"r²SCAN": 3.85, "PBEsol": 3.97, "RPBE": 3.67, "optB86b-vdW": 3.84}, "vacancy's formation energy, eV": {"against pure Ta": {"r²SCAN": 2.78, "PBEsol": 2.95, "RPBE": 2.15, "optB86b-vdW": 2.82}, "Ta-rich": {"r²SCAN": 2.78, "PBEsol": 2.95, "RPBE": 2.15, "optB86b-vdW": 2.82}, "N-rich": {"r²SCAN": 0.08, "PBEsol": 0.26, "RPBE": 0.19, "optB86b-vdW": 0.14}}, "activation energy with equilibrium vacancies, eV": {"Ta-rich": {"r²SCAN": 7.03, "PBEsol": 7.25, "RPBE": 6.14, "optB86b-vdW": 7.0}, "N-rich": {"r²SCAN": 4.33, "PBEsol": 4.56, "RPBE": 4.18, "optB86b-vdW": 4.31}}, "binding energy of the lowest pair, eV": {"r²SCAN": -0.39, "PBEsol": -0.34, "RPBE": -0.32, "optB86b-vdW": -0.34}, "activation energy at a fixed concentration of vacancies, eV": {"r²SCAN": 4.25, "PBEsol": 4.31, "RPBE": 3.99, "optB86b-vdW": 4.18}, "the path's highest hop that moves the guest": {"in which": "the guest moves 2.78 Å", "its top over the lowest pair, eV": {"r²SCAN": 2.53, "PBEsol": 2.59, "RPBE": 2.33, "optB86b-vdW": 2.53}}, "directions": "That barrier is for travel within the (0 0 1) plane or any equivalent. A vacancy that goes further than 6.1 Å from the guest wasn't tried, and might open more directions at that barrier.", "migration barrier in all three dimensions (an upper bound), eV": {"r²SCAN": 4.06, "PBEsol": 4.17, "RPBE": 3.84, "optB86b-vdW": 4.05}, "agreement": "r²SCAN, PBEsol, RPBE and optB86b-vdW put the migration barrier from 3.67 to 3.97 eV, a spread of 8% of r²SCAN's value."}, "rates": {"about": "Each is log₁₀ of a rate in s⁻¹, as ν exp(−E/kT) with that functional's energy. ν is 3.5 THz, the frequency in a sine-shaped well of the limiting hop's r²SCAN height, length and mass. That leaves out the entropy and the number of equivalent hops, which can add two or more decades, and an error of 0.1 eV is 0.75 decades at 400 °C.", "one pair's passages over the highest saddle": {"100 °C": {"r²SCAN": -39.5, "PBEsol": -41.0, "RPBE": -37.0, "optB86b-vdW": -39.3}, "400 °C": {"r²SCAN": -16.3, "PBEsol": -17.2, "RPBE": -14.9, "optB86b-vdW": -16.2}, "800 °C": {"r²SCAN": -5.5, "PBEsol": -6.1, "RPBE": -4.7, "optB86b-vdW": -5.5}}}, "the lowest form, in r²SCAN": {"form": "The guest is on a site of Ta, 0.01 Å from its centre. Empty site: Ta (6.0 Å from the guest).", "guest's nearest atoms' distances, Å": {"N": [2.2, 2.2, 2.21, 2.21, 2.21, 2.21]}, "guest's Bader charge, e": 1.72, "guest's Bader volume, Å³": 8.5, "guest's moment, μB": 0.0, "relaxation volume, Å³": -2.5, "atoms around the guest (x y z from it, Å)": "N -1.04 1.25 1.49; N -1.04 1.25 -1.49; N -0.56 -1.53 -1.49; N -0.56 -1.53 1.49; N 1.61 0.29 -1.49; N 1.61 0.29 1.49; Ta 0.01 0.00 2.89; Ta 0.01 0.00 -2.89; Ta 0.00 -2.99 0.00; Ta -2.59 1.50 0.00; Ta 2.60 1.50 0.00; Ta 2.61 -1.49 1.45; Ta 2.61 -1.49 -1.45; Ta 0.00 3.00 1.45; Ta 0.00 3.00 -1.45; Ta -2.60 -1.52 1.45; Ta -2.60 -1.52 -1.45"}, "the highest saddle, in r²SCAN": {"on a hop in which": "an atom of Ta moves 2.85 Å", "that atom's nearest atoms' distances, Å": {"N": [1.92, 1.92, 2.43, 2.43]}, "guest's nearest atoms' distances, Å": {"N": [2.16, 2.16, 2.24, 2.24, 2.26, 2.26]}, "guest's Bader charge, e": 1.77, "guest's Bader volume, Å³": 8.7, "guest's moment, μB": 0.0, "relaxation volume, Å³": 1.5, "atoms around the guest (x y z from it, Å)": "N -0.56 -1.37 -1.58; N -0.56 -1.37 1.58; N 1.63 0.39 1.48; N 1.63 0.39 -1.48; N -1.02 1.37 1.48; N -1.02 1.37 -1.48; Ta 0.02 0.13 2.90; Ta 0.02 0.13 -2.90; Ta -2.56 1.61 0.00; Ta 2.61 1.60 0.00; Ta -2.54 -1.39 -1.46; Ta -2.54 -1.39 1.46; Ta 2.65 -1.36 1.45; Ta 2.65 -1.36 -1.45; Ta 0.01 3.11 1.45; Ta 0.01 3.11 -1.45"}, "path": {"about": "Energies here are r²SCAN's with the quicker settings, over form A, which is the lowest with the final ones. These hops can be repeated without end, and each round advances the guest by 2.6 Å along [0 1 0] on average.", "forms": {"A": {"energy, eV": 0.0, "form": "The guest is on a site of Ta, 0.01 Å from its centre. Empty site: Ta (6.0 Å from the guest)."}, "B": {"energy, eV": 0.09, "form": "The guest is on a site of Ta, 0.02 Å from its centre. Empty site: Ta (5.2 Å from the guest)."}, "C": {"energy, eV": 0.45, "form": "The guest is on a site of Ta, 0.12 Å from its centre. Empty site: Ta (2.9 Å from the guest)."}, "D": {"energy, eV": 0.1, "form": "The guest is on a site of Ta, 0.01 Å from its centre. Empty site: Ta (5.2 Å from the guest)."}}, "hops": [{"from": "A", "to": "B", "in which": "an atom of Ta moves 2.83 Å", "top, eV": 3.5}, {"from": "B", "to": "C", "in which": "an atom of Ta moves 2.85 Å", "top, eV": 3.72}, {"from": "C", "to": "C", "in which": "the guest moves 2.78 Å", "top, eV": 2.52}, {"from": "C", "to": "D", "in which": "an atom of Ta moves 2.85 Å", "top, eV": 3.84}, {"from": "D", "to": "A", "in which": "an atom of Ta moves 2.85 Å", "top, eV": 3.48}]}, "run_times": ["r²SCAN relaxation of the perfect supercell, in our DFT code (270 atoms): 568 s on 16 vCPUs (AMD EPYC).", "r²SCAN single points at the full cutoff, on the fine mesh with a search for lower electronic states, and on the coarse mesh, in our DFT code, 2 runs (269 to 270 atoms): 63 to 91 s each on one H200.", "single points in PBEsol, RPBE, optB86b-vdW, in our DFT code, 2 runs (269 to 270 atoms): 1,193 to 1,600 s each on 8 vCPUs (AMD EPYC, Intel Xeon).", "relaxations of a reference crystal or molecule in each functional, in our DFT code, 8 runs (1 to 6 atoms): 5 to 84 s each on 8 vCPUs (AMD EPYC, Intel Xeon).", "a search for forms and paths with the learned potential PET-OMat-S 1.0, which only proposes structures (269 atoms): 2,342 s on 8 vCPUs (AMD EPYC).", "a stretch of the search for the lowest path, which is many r²SCAN relaxations and elastic bands, in our DFT code (269 atoms): 806 s on one H100.", "r²SCAN single points at the full cutoff, on the fine mesh with a search for lower electronic states, and on the coarse mesh, in our DFT code, 8 runs (269 to 270 atoms): 81 to 207 s each on one H100.", "single points in PBEsol, RPBE, optB86b-vdW, in our DFT code, 2 runs (269 to 270 atoms): 20 to 178 s each on one H100.", "a search for single sites' forms with the learned potential PET-OMat-S 1.0, which only proposes structures, 2 runs (269 to 270 atoms): 434 to 2,452 s each on 4 vCPUs (AMD EPYC, Intel Xeon).", "r²SCAN relaxations of one site, in our DFT code, 2 runs (269 to 270 atoms): 1,312 to 1,953 s each on 8 vCPUs (AMD EPYC, AMD EPYC 9755)."]}